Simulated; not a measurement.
{"formula": "Cd3BeSe4", "space_group": "P-43m", "property": "point defect", "of": {"defect": "N on Se's site"}, "method": {"name": "r²SCAN+rVV10 supercell at one k-point, searched from several starting structures in PBEsol, corrected for its size, and set against HSE06's band edges", "program": "VASP 6.6.1, with our DFT code for the band edges and the permittivity, and pydefect 0.10.1 for the correction", "known_error": "Twenty-four acceptors' levels were 0.26 eV from measured ones on average, and mostly too deep, and localised holes were up to 0.8 eV too deep; formation energies were 0.5 eV off for Schottky and Frenkel pairs, nearly all in halides, and a like calculation of neutral oxygen vacancies was 0.8 eV off."}, "notes": ["Charges from +3 to −1 were calculated, in a supercell of 48 atoms whose images lie 10.1 Å apart. There, at one mean-value k-point, away from Γ, VASP relaxed 15 defect structures with PBEsol, and then, with r²SCAN+rVV10, the best at each charge that the defect held. A relaxation stops, often at its first step in the second functional, once it is predicted to gain under 4 meV more in the first or 8 meV in the second, and that gain is counted. One that runs out of steps may have up to 50 meV left. The size correction (after Kumagai and Oba) uses a static permittivity of 9.6.", "N₂ is taken as no richer than at 1000 K and 1 bar, and all else is at 0 K.", "Only the nearest neighbours are listed, so longer bonds may be left out.", "The remaining notes are on the crystal's structure and ground state.", "The gap in r²SCAN+rVV10 is typically 20 to 30% too narrow, by our tests."], "caution": "Some of these results are doubtful; see the notes after them.", "structure": {"cell": {"a": 5.855}, "sites": [["Cd", "3c", 0, 0.5, 0.5], ["Be", "1a", 0, 0, 0], ["Se", "4e", 0.2238, 0.2238, 0.2238]], "relaxed_in": "r²SCAN+rVV10", "starting_structure": "a calculated one from the Alexandria database"}, "values": {"host_band_gap_eV": 2.12, "stable_charges": [0, -1], "further_charges_may_be_stable": true, "transition_levels": [{"charges": "0/-1", "above_valence_band_eV": 0.26, "below_conduction_band_eV": 1.86}], "formation_energy_with_fermi_level_at_valence_band_top_eV": {"+1": 3.87, "0": 3.82, "-1": 4.09}, "formation_energy_with_fermi_level_in_mid_gap_eV": 3.03, "growth_for_these_energies": {"favours_the_defect": "most", "chemical_potentials_from_elements_at_0_K_eV": {"N": -1.03, "Se": -0.47}, "in_equilibrium_with": ["the phases into which the crystal would decompose, in its place", "N₂ gas at 1000 K and 1 bar", "solid BeSe from the Materials Project", "solid Be₃N₂ from the Materials Project"]}, "unpaired_electrons": {"0": 1, "-1": 0}}, "ground_state": {"method": "r²SCAN+rVV10", "program": "our DFT code", "energy_above_hull_meV_per_atom": 37, "magnetic_order": "none"}, "notes_on_the_results": {"notes": ["Aligned by the mean electrostatic potential, HSE06's valence-band top lies 0.27 eV below r²SCAN+rVV10's, and its conduction-band bottom 0.22 eV above r²SCAN+rVV10's, whose gap is 1.63 eV with the supercell's settings. Unless it is said below, a deep level stays put while those edges move, so its depth changes by that edge's shift.", "At the level (0/−1) the hole is localised on a single N (one with 1 Be and 3 Cd neighbours), though it is at the point of spreading. Its energy is taken from the orbital that it empties, in the distorted cell with that orbital filled, since r²SCAN would spread it out, and moves with the valence-band top from r²SCAN to HSE06. In our tests holes that spread this far over their neighbours came out 0.2 to 0.3 eV too deep in a cell of the usual size. So this acceptor may really be shallow. It isn't known whether the defect can turn positive, since no starting structure put a second hole into the first one's distortion.", "At a charge of −1, it has 1 Be at 1.62 Å and 3 Cd at 2.20 Å, where Se had 1 Be at 2.27 Å and 3 Cd at 2.64 Å. At a charge of 0 the defect has the localised hole. 33% of its orbital is on one N, with 17% in all on two Se nearby. The N's bond to Be, of 1.62 Å, lengthens by 0.08 Å, and its 3 bonds to Cd, of 2.20 Å, lengthen by between 0.02 and 0.11 Å.", "At a charge of +1 it or the atoms near it can rearrange, but the best such structure that was found misses being stable by 0.05 eV where it comes nearest: it has 1 Be at 1.64 Å, 1 Se at 1.98 Å and 2 Cd at 2.29 Å, where Se had 1 Be at 2.27 Å and 3 Cd at 2.64 Å (of which 1 Cd is now 4.23 Å away), and lies 1.1 Å off the site, and one Se atom has moved 0.7 Å towards the defect's site.", "These energies put the crystal 37 meV per atom above its competing phases of other formulas, so it is taken as level with them, which narrows the chemical potentials' range or fixes them.", "The following capture's numbers are only for information, and aren't settled, since the carrier is loosely trapped, and in GaN such a one's emission came out 0.8 eV too low. At a charge of 0 the defect can capture an electron from the conduction-band bottom, which frees 1.86 eV. The atoms then move, by 2.5 amu^½ Å in mass-weighted distance, and give 0.30 eV to phonons, so the emission peaks at 1.56 eV. Of that relaxation, 0.09 eV is the correction for the cell's size, mostly for the ions' polarisation beyond it. The motion and its forces are only those within the cell. By the forces that set off that motion, the phonons' mean energy is 52 meV, and so the Huang–Rhys factor is 5.8. That makes the band 0.29 eV wide at half its height in the cold, and 0.34 eV at 300 K. The two states' parabolas cross 2.0 eV up, which is the classical barrier to capture without light. Any error in HSE06's gap passes into these energies."]}, "run_times": {"this_property": ["Our DFT code, r²SCAN single point, 2 runs (8 atoms): 6 s (54 k-points) and 11 s (256 k-points) on 4 vCPUs (AMD EPYC).", "Our DFT code, r²SCAN single point with band energies, 2 runs (8 atoms, 54 k-points): 7 s (bands at 6 k-points) and 8 s (bands at 19 k-points) on 4 vCPUs (AMD EPYC).", "Our DFT code, HSE06 single point with band energies (8 atoms, 54 k-points, bands at 1 k-point): 24 s on 16 vCPUs (AMD EPYC).", "Our DFT code, r²SCAN single point with band energies (8 atoms, 5×5×5 k-mesh, bands at 4 k-points): 7 s on 4 vCPUs (AMD EPYC).", "Our DFT code, r²SCAN DFPT Γ-point phonons, permittivity and Born charges with their ground state (8 atoms, 5×5×5 k-mesh, further k-points of its own for the field's response): 39 s on 16 vCPUs (AMD EPYC).", "pydefect, finite-size charge corrections, 22 runs: 2 s each on 4 vCPUs (AMD EPYC), summing to 44 s.", "Its runs, timed or not, include those on the perfect crystal, and any on an element, but not those behind its hull of competing phases."]}}